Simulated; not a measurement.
{"property": "adsorption energy", "adsorbate": "CrO2Cl2", "adsorbate_name": "dichlorodioxochromium", "adsorbate_formula": "Cl2CrO2", "surface": "bare Cu(111)", "series": ["Adsorption of compounds of Cr on bare Cu(111), changing the ligands", "Adsorption of the compounds MO2Cl2 on bare Cu(111), changing the central atom M", "Adsorption of CrO2Cl2 on the metals, nitrides and oxides that meet in selective deposition, changing the surface"], "definition": "The energy of the slab with one adsorbate, less those of the relaxed clean slab and the free adsorbate, so that a negative one means binding. It has no zero-point, thermal or spin–orbit term.", "method": "Plane-wave PAW DFT, with a dipole correction and Gaussian smearing of 0.2 eV, extrapolated to none. r²SCAN+rVV10 relaxed the slabs at a cutoff of 570 eV with a shifted 2×2 mesh, and their energies are single points with a shifted 4×4 mesh. rev-vdW-DF2 and vdW-DF2 each relaxed the lowest structure and its references again, with no search of its own (so a looser form may be lower in it) and with the slab scaled to its own lattice, at 510 eV (570 for vdW-DF2). The free adsorbate is in a box, at Γ with 0.01 eV of smearing. The DFT code's cutoffs are the middle of a smooth edge, and its single points have its search for lower electronic states. Its runs with the adsorbate are spin-polarised, with a free moment.", "slab": "The slab was cut from the bulk crystal, with 4 atomic layers. The lowest 2 are held at the bulk's places. Its cell has 64 Cu, and one adsorbate on one side, which is 1.14 per nm².", "search": "The learned potential PET-MAD with D3 and another learned potential proposed poses from 208 starts and 48 further moves. DFT took a few steps in 10 trials, and went on to relax 5. The search was for the whole molecule, and didn't look for its reactions, whose products may lie much lower. Starts were put in contact, so a barrier may lie between the gas and a structure here.", "known_errors": "Against 16 measured energies of NH₃ and small organic molecules on Cu, Ag, Au and Pt, r²SCAN+rVV10 failed our check. It missed them by 0.22 eV on average (31% of their mean), always binding too strongly, and changes between like cases by 0.22 eV (42%). The other methods' errors in the energies were 11% in rev-vdW-DF2, 34% in vdW-DF2 and 55% in RPBE (4 cases). None of those adsorbates had Cl or Cr. Against the RPA on its own structures, on Cu, Ru, Mo and TiN, r²SCAN+rVV10 bound molecules more strongly by 0.42 eV on average (44%, in 38 cases), and atoms and radicals by 0.45 eV (12%, in 17). rev-vdW-DF2 did so by 21% and 13%. In 70 random cases, two searches that were at least as thorough as this one differed by over 0.05 eV in five (by up to 1.2 eV, or about 50%), and in a sixth only one of them found a minimum with the molecule whole. So a lower structure is missed in a few per cent or more. In 25 cases, 1.3 to 2 times the area moved the energy by 0.02 eV on average (1%), and 0.19 at most. On ten metallic faces two more held layers moved CO's and O's energies by 0.06 eV on average (2%), and by 0.13 at most.", "adsorption_energy_eV": {"r²SCAN+rVV10": -2.94, "rev-vdW-DF2": -1.88, "vdW-DF2": -1.69}, "log10_of_the_desorption_rate_per_s": {"about": "Only an estimate, which takes the binding energy for the barrier. Its prefactor of 1e16 per second is assumed, and could be off by two or three powers of ten. Each 0.1 eV of error in the energy is about another, and r²SCAN+rVV10 mostly binds too strongly, so the true rate is probably higher, and may lie outside the range. A reaction may come first.", "150 °C": {"r²SCAN+rVV10": -19, "range_over_the_functionals": [-19, -4]}, "300 °C": {"r²SCAN+rVV10": -10, "range_over_the_functionals": [-10, 1]}}, "in_r²SCAN+rVV10": {"geometry": {"about": "A bond here is a distance within 0.4 Å of the sum of two covalent radii, or 0.3 Å with H.", "binding": "1 of its O is bonded to 3 Cu of the surface; 2 of its Cl are each bonded to 2 Cu of the surface.", "bonds_to_the_surface": {"adsorbate O (which had bonds to 1 Cr) to surface Cu": {"ang": [1.98, 1.99, 2.02], "bond_index_ICOBI": [0.18, 0.17, 0.18]}, "adsorbate Cl (which had bonds to 1 Cr) to surface Cu": {"ang": [2.54, 2.54, 2.59, 2.61], "bond_index_ICOBI": [0.1, 0.1, 0.09, 0.09]}}, "height_of_its_lowest_O_over_the_outermost_Cu_ang": 1.32, "its_most_changed_bonds_free_and_adsorbed_ang": {"Cr–O": [[1.555, 1.811], [1.555, 1.559]], "Cr–Cl": [[2.108, 2.302], [2.107, 2.297]]}, "largest_move_in_the_slab_but_for_H_ang": {"Cu": 0.1}, "shortest_distance_to_its_periodic_images_ang": 6.45}, "parts_of_the_energy_eV": {"straining_the_slab": 0.14, "straining_the_adsorbate": 1.98, "between_its_periodic_images_without_the_slab": 0.0, "joining_the_two_in_those_shapes": -5.06}, "rVV10's_term_within_the_whole_eV": -0.51, "bader_charges_e": {"net_on_the_adsorbate's_atoms": -1.25, "at_its_closest_bonds_before_and_after": {"adsorbate O (which had bonds to 1 Cr)": [-0.6, -1.13], "adsorbate Cl (which had bonds to 1 Cr)": [-0.4, -0.59], "surface Cu": [-0.03, 0.21]}}, "dipole_of_the_free_adsorbate_debye": 0.86, "work_function_clean_and_covered_eV": [4.93, 5.35], "d_band_centre_of_the_clean_site_from_the_fermi_level_eV": {"Cu": -2.61}, "moments_muB": {"free_adsorbate": 0.0, "clean_slab": 0.0, "slab_with_the_adsorbate": 1.93, "of_which_on_the_adsorbate_by_hirshfeld": 1.91}, "vibrations": {"about": "Harmonic and unscaled. The slab is fixed but for atoms bonded to the adsorbate (unless 6.5 or more times as heavy as their partner), so some modes are partly the slab's. The zero-point change is with all of it fixed. The adsorbed list has only modes with over 12% of their kinetic energy on the adsorbate. Modes against the surface are rough, and those under 100 cm⁻¹ aren't listed.", "free_per_cm": [1096, 1085, 524, 491, 373, 277, 236, 227, 145], "adsorbed_per_cm": [1059, 652, 376, 342, 320, 293, 244, 211, 201, 185, 183, 165, 158, 152, 132, 110, 106, 102], "change_of_zero_point_energy_on_adsorption_eV": -0.03}, "other_relaxed_structures": [{"binding": "1 of its O is bonded to 3 Cu of the surface; 2 of its Cl are each bonded to 2 Cu of the surface.", "closest_bonds": ["adsorbate O (which had bonds to 1 Cr) to surface Cu, 2.06 Å", "adsorbate O (which had bonds to 1 Cr) to surface Cu, 2.06 Å"], "spin": "Unlike the main structure, this one was calculated without spin, and wasn't tested for a magnetic state."}, {"binding": "1 of its O is bonded to 3 Cu of the surface; 2 of its Cl are each bonded to 2 Cu of the surface.", "closest_bonds": ["adsorbate Cl (which had bonds to 1 Cr) to surface Cu, 2.44 Å"], "spin": "Unlike the main structure, this one was calculated without spin, and wasn't tested for a magnetic state."}, {"binding": "1 of its Cl is bonded to 1 Cu of the surface; 1 of its O is bonded to 3 Cu of the surface; 1 of its Cl is bonded to 2 Cu of the surface.", "closest_bonds": ["adsorbate Cl (which had bonds to 1 Cr) to surface Cu, 2.34 Å"], "spin": "Unlike the main structure, this one was calculated without spin, and wasn't tested for a magnetic state."}, {"binding": "It is split into ClCrO2 (bonded to the surface's Cu) and Cl (bonded to the surface's Cu). Within the adsorbate 1 Cr–Cl bond opened.", "spin": "Unlike the main structure, this one was calculated without spin, and wasn't tested for a magnetic state.", "energy_from_the_same_zero_eV": -2.48}], "structure": {"about": "In Å, from the slab's nearest atom, with z along the outward normal.", "cell_ang": [[10.07, 0.0, 0.0], [-5.035, 8.721, 0.0], [0.0, 0.0, 27.0]], "adsorbate": ["Cr -1.31 -1.87 2.71", "O -1.29 -1.22 4.13", "O -1.31 -0.80 1.25", "Cl 0.50 -3.20 2.18", "Cl -3.12 -3.18 2.20"], "nearest_atoms_of_the_slab": ["Cu 0.00 0.00 0.00", "Cu -2.64 0.00 0.00", "Cu -1.33 -2.25 -0.15", "Cu 1.25 -2.23 -0.04", "Cu -3.89 -2.23 -0.04", "Cu -0.05 -4.43 -0.03", "Cu -2.59 -4.43 -0.03", "Cu -1.32 2.16 -0.09", "Cu 2.48 -4.43 -0.09", "Cu -5.12 -4.42 -0.09", "Cu -1.31 0.66 -2.08", "Cu -2.59 -1.50 -2.10", "Cu -0.04 -1.50 -2.10"]}}, "as_the_other_functionals_relaxed_it": {"rev-vdW-DF2": {"lattice_longer_by_percent": 1.3, "binding": "1 of its O is bonded to 3 Cu of the surface; 1 of its Cl is bonded to 1 Cu of the surface; 1 of its Cl is bonded to 2 Cu of the surface.", "bond_from_its_O_to_Cu_ang": 2.0}, "vdW-DF2": {"lattice_longer_by_percent": 5.4, "binding": "1 of its O is bonded to 3 Cu of the surface; 1 of its Cl is bonded to 1 Cu of the surface.", "bond_from_its_O_to_Cu_ang": 2.04}}, "orbital_levels_from_the_vacuum_eV": {"about": "An empty level within 1.2 eV of the vacuum is left out.", "r²SCAN+rVV10": {"free_adsorbate": {"highest_filled": -8.65, "lowest_empty": -5.79}}}, "runs_below": "They are those on the slab with its adsorbate, and any that ran out of memory. The references' had like inputs, and are left out with their warnings. The first steps were stopped after six on purpose, which the DFT code can call a failure.", "run_times": ["relaxations with a learned potential, and not DFT (69 atoms): 24 s on one shared H100.", "search for poses with the learned potential PET-MAD-S 1.6.0 and D3 (69 atoms): 715 s on 16 vCPUs (Intel Xeon).", "r²SCAN+rVV10 first steps from several poses in the DFT code, 3 runs (69 atoms): 578 to 1,035 s each on 8 vCPUs (AMD EPYC).", "r²SCAN+rVV10 relaxation, 2 runs (69 atoms): 274 to 794 s each on 8 vCPUs (AMD EPYC).", "r²SCAN+rVV10 forces at displaced structures, for vibrations, in the DFT code (69 atoms): 4,895 s on 8 vCPUs (AMD EPYC).", "r²SCAN+rVV10 single point, 2 runs (69 atoms): 549 to 1,136 s each on 32 vCPUs (AMD EPYC).", "r²SCAN+rVV10 single point, 4 runs (69 atoms): 424 to 673 s each on 16 vCPUs (AMD EPYC, Intel Xeon).", "rev-vdW-DF2 relaxation (69 atoms): 312 s on 8 vCPUs (AMD EPYC).", "rev-vdW-DF2 single point (69 atoms): 228 s on 32 vCPUs (AMD EPYC).", "vdW-DF2 relaxation (69 atoms): 1,102 s on 8 vCPUs (Intel Xeon).", "vdW-DF2 single point (69 atoms): 587 s on 32 vCPUs (Intel Xeon).", "run in the DFT code that needed more memory: 5,210 s on 8 vCPUs (Intel Xeon).", "r²SCAN+rVV10 forces at displaced structures, for vibrations, in the DFT code (69 atoms): 3,743 s on 16 vCPUs (AMD EPYC)."]}